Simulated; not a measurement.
{"formula": "MgHg3S4", "space_group": "P-43m", "property": "dielectric response", "method": {"name": "r²SCAN perturbation theory for the field, and r²SCAN+rVV10 finite displacements for the vibrations, at 0 K", "program": "dft", "known_error": "In our tests against measurements, in r²SCAN, electronic permittivities of main-group and closed-shell compounds were typically 4% too high (65 crystals), and static ones under 20 were 4% off (85, mostly measured at room temperature)."}, "notes": ["In our tests on crystals that have gaps under 1.5 eV and no Pb or Bi, the electronic permittivity was up to 40% off.", "The indices and the reflectance, at normal incidence, hold well below the gap and above the vibrations, and the polarisability is by Clausius and Mossotti's relation.", "Tensors have x along a and y in the plane of a and b, and a Born tensor is that of the atom at its site's listed position, with a row for each direction of the field.", "The listed frequencies are harmonic, at Γ and transverse, with each degenerate set given once. Stability away from Γ wasn't calculated.", "The static permittivity is for a cell that keeps its shape, so it leaves out any part from a piezoelectric strain.", "The values leave out spin–orbit coupling.", "The remaining notes are on the crystal's structure and ground state.", "Without spin–orbit coupling, a narrow gap in r²SCAN+rVV10 of a compound of Sb, Te, Hg or Tl can be too wide as well as too narrow."], "caution": "Some of these results are doubtful; see the notes after them.", "structure": {"cell": {"a": 5.83}, "sites": [["Mg", "1a", 0, 0, 0], ["Hg", "3c", 0, 0.5, 0.5], ["S", "4e", 0.2422, 0.2422, 0.2422]], "relaxed_in": "r²SCAN+rVV10", "starting_structure": "a calculated one from the Alexandria database"}, "values": {"static_permittivity": 16.7, "electronic_permittivity": 7.18, "ionic_permittivity": 9.52, "refractive_index": 2.68, "principal_refractive_indices": [2.68, 2.68, 2.68], "birefringence": 0.0, "reflectance_below_the_gap": 0.208, "electronic_polarisability_Å3_per_formula_unit": 31.9, "static_permittivity_tensor": [[16.7, 0, 0], [0, 16.7, 0], [0, 0, 16.7]], "electronic_permittivity_tensor": [[7.18, 0, 0], [0, 7.18, 0], [0, 0, 7.18]], "born_charges_e": [{"site": "Mg", "mean": 1.89}, {"site": "Hg", "mean": 2.7, "tensor": [[2.93, 0, 0], [0, 2.58, 0], [0, 0, 2.58]]}, {"site": "S", "mean": -2.49, "tensor": [[-2.49, 0.15, 0.15], [0.15, -2.49, 0.15], [0.15, 0.15, -2.49]]}], "infrared_active_frequencies_cm-1": [40, 143, 218, 338], "permittivity_that_each_adds": [3.31, 2.99, 2.64, 0.57], "other_optical_frequencies_cm-1": [15, 259, 281, 285], "highest_polar_longitudinal_frequency_cm-1": 357}, "ground_state": {"method": "r²SCAN+rVV10", "program": "dft", "energy_above_hull_meV_per_atom": 54, "magnetic_order": "none"}, "notes_on_the_results": {"notes": ["The least direct gap is only 0.76 eV in r²SCAN, whose gaps are usually too narrow, so the electronic permittivity and the figures that follow from it may be too large. In our tests r²SCAN's ε∞ was 7% above measurement in GaAs, but 29% in Cu₂O, whose band edge has d states.", "Of the 9.52 that the ions add to the mean permittivity, 3.31 comes from the vibration at 40 cm⁻¹ (kinetic energy 75% Hg, 15% S and 10% Mg), 2.99 from that at 143 cm⁻¹ (44% S, 38% Hg and 17% Mg) and 2.64 from that at 218 cm⁻¹ (81% S and 12% Mg). The polar vibrations' mean frequency, weighted by what each adds and taken over inverse squares, is 65 cm⁻¹.", "The lowest optical vibration's kinetic energy is 94% Hg, and the highest one's 57% Mg and 43% S.", "The lowest frequency is too near zero to tell whether the crystal would distort, since for such a vibration a real one under 20 cm⁻¹ can't be told from an imaginary one."]}, "run_times": {"this_property": ["r²SCAN+rVV10 finite-difference Γ-point phonons with their ground state (8 atoms, 256 k-points): 28 s on 16 vCPUs (AMD EPYC).", "r²SCAN DFPT permittivity and Born charges with their ground state (8 atoms, 256 k-points, 9×9×9 k-mesh for the density and further k-points of its own for the field's response): 37 s on 16 vCPUs (AMD EPYC).", "Together these used 17 vCPU-minutes."]}}